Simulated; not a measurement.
{"formula": "Mg8Sn2Bi", "space_group": "C2/m", "property": "plasma frequency and Fermi velocity", "method": {"name": "r²SCAN", "program": "The DFT code and BoltzTraP2 26.3.1", "known_error": "In our tests on 28 metals, its plasma frequencies missed the measured ones by 13% in the median and were mostly too high, most of all in the magnets Fe and FeSn, at 1.7 and 2.6 times the measured."}, "notes": ["BoltzTraP2 interpolated the bands from 5126 irreducible k-points. The sums over the Fermi surface are at 300 K, without spin–orbit coupling. The plasma frequency is Drude's, unscreened. All electrons are taken to have one mean free path λ, which isn't calculated. Correlations that make electrons heavier are left out."], "values": {"plasma_frequency_eV": 4.57, "rms_fermi_velocity_1e5_m_per_s": 8.07, "resistivity_times_mean_free_path_1e-16_ohm_m2": 20.2, "lowest_plasma_frequency_eV": 4.06, "highest_plasma_frequency_eV": 4.99, "resistivity_times_mean_free_path_along_best_axis_1e-16_ohm_m2": 17.1, "resistivity_times_mean_free_path_along_worst_axis_1e-16_ohm_m2": 25.1}, "structure": {"cell": {"a": 16.564, "b": 4.518, "c": 7.32, "beta": 107.64}, "sites": [["Mg", "4i", 0.093, 0, 0.4744], ["Mg", "4i", 0.1763, 0, 0.9245], ["Mg", "4i", 0.3387, 0, 0.7579], ["Mg", "4i", 0.4662, 0, 0.2705], ["Sn", "4i", 0.2939, 0, 0.3158], ["Bi", "2a", 0, 0, 0]], "relaxed_in": "r²SCAN", "starting_structure": "a calculated one from the Alexandria database"}, "ground_state": {"method": "r²SCAN", "program": "dft", "energy_above_hull_meV_per_atom": 118, "magnetic_order": "none"}, "notes_on_the_results": {"notes": ["The plasma frequency is 4.99 eV along b, 4.61 at 8° from the normal to the ab plane and 4.06 at 8° from a, with a root mean square of 4.57. On their own k-mesh, these sums have 0.29 states per eV and atom at the Fermi level.", "The resistivity times λ is 17.1 × 10⁻¹⁶ Ω m² along b, 19.8 at 10° from the normal to the ab plane and 25.1 at 10° from a, with a harmonic mean of 20.2."]}, "run_times": {"this_property": ["r²SCAN single point with band energies, 11 runs (11 atoms, 200 k-points): from 11 s (bands at 95 k-points) to 40 s (bands at 1,709 k-points) on 16 vCPUs, summing to 4.0 min.", "BoltzTraP2, band interpolation and Boltzmann transport, 4 runs (11 atoms): from 6 s (6 bands, 95 irreducible k-points) to 16 s (7 bands, 1,690 irreducible k-points) on 4 vCPUs (AMD EPYC), summing to 38 s.", "BoltzTraP2, band interpolation and Boltzmann transport (11 atoms, 7 bands, 5,126 irreducible k-points): 59 s on 32 vCPUs (Intel Xeon).", "Together these used 99 vCPU-minutes."]}}